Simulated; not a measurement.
{"formula": "GaV4Se8", "space_group": "F-43m", "property": "relaxed structure and ground state", "method": {"name": "OFR2", "program": "VASP 6.6.1", "in_general": "The crystal is relaxed with density functional theory in VASP, a plane-wave PAW code, using OFR2, a meta-GGA functional that takes the density's Laplacian in place of the orbitals' kinetic energy, with spin. DFT starts from a learned potential's guess (PET-MAD or PET-OMat) where that lies near the starting structure, and from the starting structure too where the guess goes far. A few collinear magnetic orders are tried wherever a moment survives, and the relaxation keeps the starting symmetry unless such an order lowers it. All this is at 0 K, for perfectly ordered crystals, without zero-point energy, spin–orbit coupling, a Hubbard U or long-range dispersion forces. VASP gives the energies, forces and stresses, and our own optimiser moves the atoms and the cell, with the stress corrected for the finite cutoff. In our tests 14 of 17 magnets with up to four atoms gave a result, for 4 to 38 core-hours each, and most larger ones hadn't after three hours on 16 CPUs. Its stress missed its energy's slope by enough to move the volumes of elemental H, Mn and Fe by 4 to 5%, and its forces on Zr were noisy by up to 0.08 eV/Å. Two elements that it doesn't take here converged in it to energies that seem too low by over 0.1 eV per atom, and a compound could do the same.", "caveats": ["The ground state's runs didn't search the filling of the open d or f shell, so a state of lower energy, perhaps with a gap, may have been missed.", "In our tests this functional took one or more elements, which it isn't run on, to energies that seem too low by over 0.1 eV per atom. A compound could do the same."]}, "structure": {"cell": {"a": 10.1}, "sites": [["Ga", "4a", 0, 0, 0], ["V", "16e", 0.3959, 0.3959, 0.3959], ["Se", "16e", 0.1373, 0.1373, 0.1373], ["Se", "16e", 0.632, 0.632, 0.632]], "relaxed_in": "OFR2", "starting_structure": "a measured one from the Crystallography Open Database", "before_relaxation": {"space_group": "F-43m", "cell": {"a": 10.135}, "sites": [["Ga", "4a", 0, 0, 0], ["V", "16e", 0.3966, 0.3966, 0.3966], ["Se", "16e", 0.1363, 0.1363, 0.1363], ["Se", "16e", 0.6322, 0.6322, 0.6322]]}}, "values": {"volume_Å3_per_atom": 19.81, "density_g_per_cm3": 5.84, "formation_energy_eV_per_atom": -0.84, "band_gap_eV": 0.0, "magnetic_order": "ferromagnetic", "net_spin_moment_μB_per_formula_unit": 5.0, "largest_atomic_spin_moment_μB": 1.18}, "measured": ["Measured at an unlisted temperature: a = 10.135 Å (Haeuseler et al., International Journal of Inorganic Materials 3, 409, 2001; COD 1526225). The relaxed volume is 1.0% smaller. In the measured cell, the relaxed fractional coordinates put every atom within 0.02 Å of its measured place."], "notes_on_the_results": {"notes": ["Relaxed GaV₄Se₈: space group F-43m, 13 atoms in the primitive cell, 19.81 Å³ per atom, 5.84 g/cm³", "Neighbours: Ga has 4 Se at 2.40 Å [GaSe₄ tetrahedron]. V has 6 Se (3 at 2.42 and 3 at 2.65 Å) and 3 V at 2.97 Å [VSe₆ octahedron, angles 75 to 103°]. Se1 has 1 Ga at 2.40 Å and 3 V at 2.65 Å. Se2 has 3 V at 2.42 Å.", "Formation energy: −0.840 eV per atom, from α-Ga (space group Cmce), bcc V (space group Im-3m) and trigonal Se (space group P3_121).", "Magnetism: ferromagnetic, with a net moment of 5.00 μB per formula unit (μ₀M = 0.226 T). The moments within atomic spheres, whose radii are about 0.4 of each atom's shortest bond and so grow with it, are V 1.18, Se1 −0.04, Se2 −0.08 μB.", "This is the lowest state found from six collinear starts. On the structure relaxed from parallel spins, rougher runs with fewer k-points give the states these energies in meV per V, by the share of V–V pairs that are opposed: parallel, 0; none at 2.97 Å, 2/3 at 4.17 Å and 2/3 at 6.21 Å, +12.1; 2/3 at 2.97 Å, none at 4.17 Å and 2/3 at 6.21 Å, +94; 2/3 at 2.97 Å, 2/3 at 4.17 Å and 2/3 at 6.21 Å, +101. With the full k-points, and relaxed only where that promised a gain, the best other state lies 11.4 meV per V higher. The list leaves out further states, from +103 up.", "The V ions lie on a symmetry axis with their d level partly filled, and no run started from a Jahn–Teller distortion that alternates from ion to ion. So OFR2 could have missed a gap that needs such a distortion, or an order of the orbitals or charges.", "Band gap (OFR2): none, as the valence and conduction bands overlap, by at least 0.06 eV. The density of states at the Fermi level, averaged over about 0.1 eV, is 0.09 per eV per atom. Its spin polarisation is 100%, in favour of the minority spin. It is a half-metal: the majority spin has a gap of 0.99 eV, with the Fermi level 0.54 eV above the gap's lower edge."]}, "run_times": {"this_calculation": ["VASP, OFR2 single point, 6 runs (13 atoms, light settings): from 2.3 min (5×5×5 k-mesh) to 6.8 min (128 k-points, spin-polarised) on 4 vCPUs (AMD EPYC), summing to 29 min.", "VASP, OFR2 single point, 6 runs (spin-polarised): from 6.3 min (13 atoms, 5×5×5 k-mesh, light settings) to 1.8 h (26 atoms, 108 k-points) on 16 vCPUs (AMD EPYC), summing to 2.9 h.", "The learned potential PET-OMat, finite-difference Hessian to precondition DFT's relaxation, 2 runs (13 atoms): 10 s each on 4 vCPUs (AMD EPYC).", "VASP, OFR2 relaxation, 2 runs (13 atoms, 5×5×5 k-mesh, spin-polarised, 4 steps): 46 to 60 min each on 16 vCPUs (AMD EPYC).", "VASP, OFR2 single point with band energies, 2 runs (13 atoms, 6×6×6 k-mesh, spin-polarised): 19 min (bands at 36 k-points) and 31 min (bands at 88 k-points) on 16 vCPUs (AMD EPYC).", "Together these used 91 vCPU-hours."]}}